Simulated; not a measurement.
{"material": "amorphous Zr₄₃Ba₂₉Ta₂₃Al₅ oxide", "family": "optical oxide films and glasses", "design": {"base": "Zr", "second": "Ba", "second_percent": 29, "third": "Al", "third_percent": 5, "fourth": "Ta", "fourth_percent": 23}, "nominal_atomic_percent": {"Al": 1.79, "Ba": 10.36, "O": 64.29, "Ta": 8.21, "Zr": 15.36}, "method": "One cell of this glass, which learned potentials quenched from the melt and DFT then relaxed. One cell's values scatter about the glass's. Springs kept the hot anions from pairing. So fast a quench leaves more disorder than a real glass has, and the composition may really crystallise or unmix. VASP then calculated the cells in r²SCAN+rVV10 at one k-point, without spin. A cell counts as relaxed if no force is over 0.15 eV/Å. A learned potential proposes how the ions follow a strain or a field, and directions in which it slides are pinned. That can leave one cell's modulus a fifth too high. The moduli are Voigt's averages, an upper bound. Neighbours are counted within 1.32 times the cation's usual distance to its three nearest anions, and their means are over the cations. The mean bond length averages each kind of bond's median. The formation energy is from the elements' crystals and molecules, whose runs had their own cutoff and k-meshes, with no correction. The electrons' responses are plain r²SCAN's. The spectrum is of independent electrons on a finer mesh, with the empty bands raised by HSE06's shift. Tauc's line is fitted where α is 30,000 to 200,000 per cm, and no gap is given where it ends well below the cells' lowest transitions. The index is at 633 nm, from ε∞ in a finite field, with that spectrum's dispersion.", "check_against_measurements": {"summary": "Against measurements on dense films and bulk glasses of oxides and oxynitrides, this method's mean error, and its root-mean-square error in a change, were: density 1% low and 5% (45 cases); Young's modulus 18% low and 21% (29 cases); index 1% high and 3% (34 cases); dielectric constant κ 3% low and 37% (76 cases); Tauc gap 13% low and 23% (31 cases, and 1 with no value). Over amorphous materials of all sorts, they were 1% high and 2% for 50 bond lengths, and 1% high and 13% for 53 coordination numbers. No formation energy or thermal conductivity was compared.", "properties": {"density": {"bar": "met", "least_change_taken_as_resolved": "12%"}, "Young's modulus": {"bar": "missed, with an error in a change of 21% (23% among films), against a bar of 11% and 64% for predicting no change", "least_change_taken_as_resolved": "26%"}, "refractive index": {"bar": "missed, with an error in a change of 4.1% among films, against a bar of 3.5% and 19% for predicting no change", "least_change_taken_as_resolved": "7%"}, "dielectric constant κ": {"bar": "missed, with an error in a change of 37% (45% among films), against a bar of 15% and 90% for predicting no change", "least_change_taken_as_resolved": "57%"}, "Tauc gap": {"bar": "missed, with an error in a change of 23%, against a bar of 9% and 39% for predicting no change", "least_change_taken_as_resolved": "26%"}, "mean bond length": {"bar": "missed, with an error in a change of 2.7% among films, against a bar of 2% and 22% for predicting no change", "least_change_taken_as_resolved": "4%"}, "mean coordination number": {"bar": "missed, with an error in a change of 13% (15% among films), against a bar of 10% and 69% for predicting no change", "least_change_taken_as_resolved": "17%"}}}, "known_limit": "In the comparison with measurements, five of nine films with much La or Zr had a calculated κ of 1.6 to 1.8 times the measured one, though two of LaLuO₃ had a third too little. So a rise in κ that comes from adding either may not be real.", "atoms_in_the_cell": {"Al": 2, "Ba": 10, "O": 63, "Ta": 8, "Zr": 15}, "density_g_per_cm3": 5.914, "youngs_modulus_gpa": 82.23, "mean_coordination": 6.314, "mean_bond_length_angstrom": 2.312, "formation_energy_ev_per_atom": -3.427, "static_dielectric_constant": 17.114, "refractive_index": 1.984, "tauc_gap_ev": 5.319, "bulk_modulus_gpa": 72.221, "shear_modulus_gpa": 31.38, "electronic_dielectric_constant": 3.813, "hse06_gap_between_levels_at_gamma_ev": 5.199, "failures": [], "structure_from_the_learned_potential": {"cubic_cell_side_angstrom": 11.507, "positions_angstrom": {"Al": [[2.295, 11.49, 5.551], [1.143, 4.631, 5.242]], "Ba": [[2.899, 6.296, 2.542], [4.598, 10.779, 9.069], [4.359, 2.663, 3.983], [8.489, 6.192, 10.674], [7.158, 3.553, 7.754], [9.047, 10.777, 10.906], [5.631, 9.576, 4.651], [2.726, 3.082, 8.302], [6.86, 5.664, 2.575], [4.405, 6.121, 10.139]], "O": [[10.553, 2.652, 2.334], [10.473, 8.837, 3.318], [6.522, 8.203, 2.723], [2.317, 0.644, 9.264], [0.712, 10.995, 1.545], [5.258, 1.674, 1.809], [8.369, 8.123, 8.658], [2.789, 4.983, 4.973], [7.365, 0.031, 5.109], [1.422, 4.359, 1.536], [9.298, 1.824, 10.944], [9.096, 4.754, 1.997], [5.017, 8.182, 8.691], [5.109, 5.352, 4.232], [6.013, 7.079, 6.17], [6.158, 6.981, 0.293], [11.306, 1.953, 8.034], [7.962, 2.126, 2.757], [3.343, 7.592, 5.731], [0.861, 4.304, 9.727], [7.083, 10.79, 1.356], [11.036, 11.197, 6.497], [6.478, 0.928, 7.981], [2.359, 1.506, 2.776], [0.092, 9.222, 11.221], [1.578, 1.355, 6.364], [0.427, 8.556, 5.539], [3.224, 11.437, 0.605], [0.894, 1.903, 11.423], [11.302, 0.174, 9.906], [2.074, 8.829, 2.415], [1.199, 10.873, 4.298], [0.259, 9.275, 8.36], [4.582, 10.375, 2.433], [4.569, 4.267, 1.343], [5.557, 1.068, 10.91], [6.696, 9.713, 7.141], [0.134, 5.823, 4.367], [9.332, 9.118, 5.705], [8.865, 1.465, 6.622], [11.089, 6.738, 9.972], [0.443, 3.202, 4.49], [3.712, 11.493, 4.592], [8.987, 10.707, 8.275], [6.74, 6.043, 8.715], [0.76, 4.474, 6.909], [9.43, 3.25, 5.062], [2.025, 6.863, 11.125], [1.742, 7.115, 8.341], [4.551, 4.744, 7.19], [8.421, 8.499, 0.392], [2.352, 9.563, 10.053], [10.352, 6.905, 6.996], [10.402, 4.091, 11.423], [2.406, 10.377, 6.961], [10.048, 0.759, 4.36], [9.769, 4.173, 8.751], [6.686, 2.758, 5.233], [5.414, 9.716, 11.322], [0.011, 6.811, 1.431], [9.009, 5.967, 4.331], [4.631, 3.526, 10.128], [7.129, 3.676, 0.234]], "Ta": [[6.669, 8.69, 0.943], [7.674, 11.419, 7.088], [8.097, 1.781, 4.601], [1.162, 8.115, 9.972], [5.376, 2.98, 0.24], [4.392, 5.936, 5.8], [5.338, 11.42, 0.958], [6.575, 7.725, 7.879]], "Zr": [[1.866, 8.444, 6.8], [9.867, 8.937, 7.63], [8.918, 2.951, 1.088], [0.953, 2.436, 1.831], [10.947, 1.897, 5.957], [11.196, 5.413, 8.294], [0.447, 5.387, 0.053], [10.786, 10.434, 4.648], [0.776, 0.032, 8.135], [10.909, 2.545, 9.984], [0.252, 8.767, 1.736], [10.261, 7.319, 4.927], [1.457, 11.254, 11.132], [2.652, 10.951, 2.668], [10.223, 4.407, 3.623]]}}, "structure_relaxed_by_dft": {"cubic_cell_side_angstrom": 11.382, "positions_angstrom": {"Al": [[2.263, 11.303, 5.393], [1.236, 4.93, 5.085]], "Ba": [[3.326, 6.278, 2.167], [4.533, 10.699, 9.062], [4.233, 2.407, 3.974], [8.365, 6.089, 10.707], [7.061, 3.701, 7.594], [8.758, 10.404, 10.942], [5.784, 9.546, 4.552], [2.686, 2.986, 8.066], [6.638, 5.158, 3.007], [4.086, 5.971, 9.895]], "O": [[10.744, 3.048, 2.147], [10.355, 8.723, 3.274], [6.172, 7.616, 3.016], [2.333, 0.779, 9.238], [0.846, 10.324, 1.299], [5.25, 1.379, 1.914], [8.163, 8.191, 8.855], [2.271, 6.052, 5.946], [7.365, 0.272, 5.065], [1.962, 4.471, 0.795], [9.137, 1.681, 10.795], [8.764, 4.789, 1.769], [4.818, 8.119, 8.581], [4.423, 5.195, 4.381], [6.131, 6.911, 6.209], [5.501, 6.821, 0.485], [0.06, 1.819, 7.999], [8.116, 1.977, 2.61], [3.757, 8.044, 5.701], [0.841, 4.244, 9.341], [6.889, 10.329, 1.947], [11.134, 11.197, 6.443], [6.329, 1.105, 7.794], [2.194, 1.139, 2.11], [10.852, 8.646, 11.148], [1.73, 1.556, 5.775], [0.268, 8.492, 5.673], [3.459, 11.05, 0.454], [0.835, 2.153, 11.345], [11.2, 0.19, 10.037], [1.939, 8.382, 2.579], [1.228, 10.566, 4.16], [11.362, 9.182, 8.349], [4.483, 9.568, 2.152], [4.59, 3.842, 1.668], [5.828, 0.919, 10.92], [6.705, 9.709, 7.147], [0.047, 6.005, 4.37], [9.108, 9.186, 5.649], [8.873, 1.656, 6.557], [10.95, 6.521, 9.612], [1.678, 3.941, 3.695], [3.657, 11.201, 4.324], [8.94, 10.769, 8.214], [6.583, 6.049, 8.813], [0.452, 4.044, 6.409], [9.765, 3.313, 4.697], [1.733, 7.092, 11.231], [1.883, 7.31, 8.393], [4.421, 4.887, 7.297], [8.097, 8.057, 0.823], [1.862, 9.783, 9.962], [9.896, 6.794, 6.949], [10.22, 4.057, 11.101], [2.333, 10.298, 6.897], [10.107, 0.82, 4.309], [9.583, 3.972, 8.478], [6.868, 3.09, 4.925], [5.88, 9.613, 11.095], [11.138, 6.194, 1.597], [8.837, 5.982, 4.116], [4.432, 3.313, 10.199], [7.046, 3.553, 0.181]], "Ta": [[6.344, 8.325, 1.277], [7.621, 0.097, 7.007], [8.29, 1.957, 4.487], [0.872, 8.186, 9.895], [5.359, 2.747, 0.32], [4.289, 6.139, 5.925], [5.389, 11.067, 1.014], [6.463, 7.707, 7.933]], "Zr": [[1.971, 8.239, 6.614], [9.553, 8.885, 7.603], [8.889, 2.909, 0.979], [1.347, 2.891, 1.906], [11.019, 1.977, 5.981], [10.937, 5.203, 7.969], [0.462, 5.297, 11.175], [10.697, 10.334, 4.64], [0.785, 11.198, 8.291], [10.768, 2.401, 9.856], [0.168, 8.297, 1.696], [9.975, 7.337, 4.928], [1.586, 0.238, 11.253], [2.627, 10.37, 2.54], [10.22, 4.824, 3.121]]}}, "run_times": ["melt and quench on the learned potential PET-MAD-S 1.6 (with VASP's single points, to correct its pressure), 6 runs (98 to 104 atoms): 6,346 to 8,851 s each on 4 vCPUs (AMD EPYC).", "r²SCAN+rVV10 relaxation in VASP, 6 runs (98 to 104 atoms): 733 to 3,769 s each on 16 vCPUs (AMD EPYC).", "r²SCAN response to a field in VASP, 4 runs (98 to 104 atoms): 2,300 to 2,770 s each on 16 vCPUs (AMD EPYC).", "r²SCAN+rVV10 force constants in VASP, 4 runs (98 to 104 atoms): 566 to 979 s each on 16 vCPUs (AMD EPYC, Intel Xeon).", "r²SCAN+rVV10 elastic constants in VASP, 6 runs (98 to 104 atoms): 1,048 to 1,645 s each on 16 vCPUs (AMD EPYC).", "HSE06 levels in VASP, 4 runs (98 to 104 atoms): 314 to 576 s each on 16 vCPUs (AMD EPYC, Intel Xeon).", "r²SCAN optical spectrum in VASP, 4 runs (98 to 104 atoms): 853 to 1,584 s each on 16 vCPUs (AMD EPYC)."]}